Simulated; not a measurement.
{"formula": "Ba2Pt4Ga3Sb", "space_group": "P-4m2", "property": "electric field gradients and quadrupole couplings", "method": {"name": "r²SCAN", "program": "dft", "known_error": "These runs use's own PAW data, which differ from the ground state's."}, "notes": ["The gradients are for atoms at rest. Vzz is the tensor's principal value of largest size. A coupling is the size of eQVzz/h, for the isotope's tabulated quadrupole moment Q (Stone, IAEA, INDC(NDS)-0833, 2021). A site's number counts its element's sites in the structure's order.", "Spin–orbit coupling is left out, which can move the gradients at and beside Pt and Sb. In our tests it moved some heavy elements' by next to nothing, and Bi's in Bi₂Se₃ by over half."], "caution": "Some of these results are doubtful; see the notes after them.", "structure": {"cell": {"a": 4.609, "c": 10.25}, "sites": [["Ba", "2g", 0, 0.5, 0.2415], ["Pt", "1a", 0, 0, 0], ["Pt", "1b", 0.5, 0.5, 0], ["Pt", "2g", 0, 0.5, 0.6302], ["Ga", "1c", 0.5, 0.5, 0.5], ["Ga", "2g", 0, 0.5, 0.884], ["Sb", "1d", 0, 0, 0.5]], "relaxed_in": "r²SCAN", "starting_structure": "a calculated one from the Alexandria database"}, "values": {"sites": {"Ba": {"Vzz_1e21_V_per_m2": 1.39, "asymmetry": 0.17, "isotope": "137Ba", "quadrupole_coupling_size_MHz": 7.93, "highest_NQR_line_MHz": 3.98}, "Pt1": {"Vzz_1e21_V_per_m2": 24.2, "asymmetry": 0.0, "Vzz_axis": "along c"}, "Pt2": {"Vzz_1e21_V_per_m2": 24.8, "asymmetry": 0.0, "Vzz_axis": "along c"}, "Pt3": {"Vzz_1e21_V_per_m2": 21.7, "asymmetry": 0.17, "Vzz_axis": "at right angles to c"}, "Ga1": {"Vzz_1e21_V_per_m2": -2.23, "asymmetry": 0.0, "isotope": "69Ga", "quadrupole_coupling_size_MHz": 9.24, "highest_NQR_line_MHz": 4.62}, "Ga2": {"Vzz_1e21_V_per_m2": -4.46, "asymmetry": 0.11, "isotope": "69Ga", "quadrupole_coupling_size_MHz": 18.5, "highest_NQR_line_MHz": 9.25}, "Sb": {"Vzz_1e21_V_per_m2": -12.3, "asymmetry": 0.0, "isotope": "121Sb", "quadrupole_coupling_size_MHz": 161, "highest_NQR_line_MHz": 48.3}}}, "ground_state": {"method": "r²SCAN", "program": "dft", "energy_above_hull_meV_per_atom": 51, "magnetic_order": "none"}, "notes_on_the_results": {"notes": ["By Löwdin's projections in the DFT code, Pt1's d orbitals hold 9.08 electrons, and dxy + dx²−y² − (dxz + dyz)/2 − dz² is −0.10, with z along the axis of Vzz; Pt2's d orbitals hold 9.08 electrons, and dxy + dx²−y² − (dxz + dyz)/2 − dz² is −0.09, with z along the axis of Vzz; Pt3's d orbitals hold 9.04 electrons, and dxy + dx²−y² − (dxz + dyz)/2 − dz² is +0.04, with z along the axis of Vzz. These counts move charge from anions to cations, so they compare only between sites with like neighbours, and to about 0.03 electron. A positive imbalance makes Vzz more positive, but uneven p orbitals, which aren't counted, often outweigh it.", "The gradient at Pt1, Pt2 and Pt3 is what is left of large parts that cancel.", "At Ba, Ga1, Ga2 and Sb, a coarser mesh of k-points may change the gradient by up to a quarter, or by 0.04 × 10²¹ V/m² where it is small.", "We haven't compared a gradient at Pt1, Pt2 and Pt3 with measurement, so the known error doesn't cover it."]}, "run_times": {"this_property": ["r²SCAN single point with electric field gradients (10 atoms, 1,800 k-points): 74 s on 4 vCPUs (Intel Xeon).", "r²SCAN single point with electric field gradients on a coarser k-mesh as a check (10 atoms, 968 k-points): 99 s on 4 vCPUs (Intel Xeon).", "r²SCAN single point (10 atoms, 384 k-points): 48 s on 4 vCPUs (AMD EPYC).", "Together these used 15 vCPU-minutes."]}}